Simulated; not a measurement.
{"formula": "Sr2Ag2RuO6", "space_group": "C2/m", "property": "electric field gradients and quadrupole couplings", "method": {"name": "r²SCAN", "program": "dft", "known_error": "In our tests on 74 crystals, none a known magnet or with a U, 83 quadrupole couplings lay typically 10% from the measured ones, but small ones can be far off, and in four salts with nearly degenerate d orbitals Fe's Mössbauer splittings were mostly 1.6 to 3 times too large."}, "notes": ["The gradients are for atoms at rest. Vzz is the tensor's principal value of largest size. A coupling is the size of eQVzz/h, for the isotope's tabulated quadrupole moment Q (Stone, IAEA, INDC(NDS)-0833, 2021). A site's number counts its element's sites in the structure's order.", "The gradients are those of the magnetic state, whose order, uneven filling of the orbitals or slight distortion can give a site a gradient or an asymmetry that the structure's symmetry forbids. Where it makes a site's atoms differ, the largest is given. An NQR line leaves out the hyperfine field of that order, which would split it.", "The remaining notes are on the crystal's structure and ground state.", "Without a U, r²SCAN can turn an insulating oxide or halide with moments into a metal.", "r²SCAN can give a metal moments that are too large, or that the real one lacks, and can choose the wrong order."], "caution": "Some of these results are doubtful; see the notes after them.", "structure": {"cell": {"a": 6.029, "b": 10.574, "c": 6.229, "beta": 96.87}, "sites": [["Ag", "4g", 0, 0.1362, 0], ["Sr", "4h", 0, 0.3346, 0.5], ["Ru", "2c", 0, 0, 0.5], ["O", "4i", 0.2796, 0, 0.663], ["O", "8j", 0.11, 0.1366, 0.324]], "relaxed_in": "r²SCAN", "starting_structure": "a calculated one from the Alexandria database"}, "values": {"sites": {"Ag": {"Vzz_1e21_V_per_m2": -20.1, "asymmetry": 0.09}, "Sr": {"Vzz_1e21_V_per_m2": 6.6, "asymmetry": 0.13, "isotope": "87Sr", "quadrupole_coupling_size_MHz": 48.7, "highest_NQR_line_MHz": 8.1}, "Ru": {"Vzz_1e21_V_per_m2": 13.8, "asymmetry": 0.69, "isotope": "101Ru", "quadrupole_coupling_size_MHz": 153, "highest_NQR_line_MHz": 42.6}, "O1": {"Vzz_1e21_V_per_m2": -4.53, "asymmetry": 0.3, "Vzz_axis": "along b", "isotope": "17O", "quadrupole_coupling_size_MHz": 2.8, "highest_NQR_line_MHz": 0.826}, "O2": {"Vzz_1e21_V_per_m2": 7.29, "asymmetry": 0.54, "Vzz_axis": "at 21° to its shortest bond (to Ru)", "isotope": "17O", "quadrupole_coupling_size_MHz": 4.51, "highest_NQR_line_MHz": 1.29}}}, "ground_state": {"method": "r²SCAN", "program": "dft", "energy_above_hull_meV_per_atom": 146, "magnetic_order": "ferromagnetic", "kind_of_order_is_decided_in_this_method": false}, "notes_on_the_results": {"notes": ["By Löwdin's projections, O1's p orbital along the axis of Vzz holds 1.69 electrons, and the two across it 1.58 each on average; O2's p orbital along the axis of Vzz holds 1.55 electrons, and the two across it 1.71 each on average. These counts move charge from anions to cations, so they compare only between sites with like neighbours, and to about 0.03 electron. In our tests an imbalance of under 0.2 electron followed the gradient poorly.", "At Ag, Sr and Ru, a coarser mesh of k-points may change the gradient by up to a quarter, or by 0.04 × 10²¹ V/m² where it is small.", "The remaining notes are on the crystal's structure and ground state.", "The magnetic order is undecided, since the lowest states are too close to rank with confidence.", "The ground state leaves out spin–orbit coupling, which is strong on Ru, and can change or remove the moments, and with them the order and any gap."]}, "run_times": {"this_property": ["r²SCAN single point with electric field gradients, 2 runs (11 atoms, spin-polarised): 41 s (432 k-points) and 71 s (960 k-points) on 16 vCPUs (AMD EPYC).", "r²SCAN single point (11 atoms, 8×8×8 k-mesh, spin-polarised): 53 s on 16 vCPUs (AMD EPYC).", "Together these used 44 vCPU-minutes."]}}